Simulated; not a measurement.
{"material": "Al0.67Sc0.33N with Zn on 8.33% of the cation sites and O on 8.33% of the anion sites, stress-free", "series": ["Wurtzites with 4 Zn on cation sites and 4 O on anion sites, in a cell of 48 formula units, stress-free: the host changes", "Al0.67Sc0.33N with 4 X on cation sites and 4 O on anion sites, in a cell of 48 formula units, stress-free: the element X changes", "Al0.67Sc0.33N with n Zn on cation sites and n O on anion sites, in a cell of 48 formula units, stress-free: the number n changes"], "method": "Plane-wave PAW DFT in our DFT code, with static nuclei, in a neutral periodic cell of 48 formula units, Al28Sc16Zn4N44O4. Structures were searched with the learned potential PET-MAD, which also proposed the steps, and relaxed on r²SCAN+rVV10's forces at the k-point (¼, ¼, ¼). Values in r²SCAN, PBEsol and LDA are each relaxed again in that functional, on its own lattice, and HSE06's are single points on the r²SCAN+rVV10 structures. Energies, gaps and charges are taken on four k-points that include Γ, after a search for lower electronic states, which also tries spin in the main method, and in the others if the gap is narrow. A gap is between the last filled and the first empty level there, a defect's included. The smooth cutoff is centred at 570 eV, or 510 eV in HSE06. The cell's size and c/a are free, and it keeps its hexagonal shape. The cations are in one fixed quasi-random arrangement. Coordinations are Hoppe's effective ones, with their weighted bond lengths. The dopants' and vacancies' sites aren't searched again in the reversed state, so it can differ in energy. Uniform reversal is a climbing elastic band on which the columns of atoms along c are held in step. The atoms are otherwise free. A barrier is its top over the starting state. That top wasn't tested for a second unstable direction, so a lower way may lie beside it. The polarisation is half the charge that a reversal moves along c, by Berry phases. Those phases, and the images' and the reversed state's energies, are at (¼, ¼, ¼). The steepest slope is the field along c at which the band's own path would run downhill throughout. Nothing is relaxed in a field, so it only estimates the intrinsic coercive field. Real films switch by nuclei and moving walls, at lower fields. The free path holds no atoms, and its barrier depends on the cell's size. It was searched with PET-MAD, on which its way between the saddles rests. The other methods have only the saddle that is highest in the main one.", "known_errors": ["The checks against measurements give mean differences, for r²SCAN+rVV10 unless another method is named. Our marks were set beforehand. A value's is in brackets, and changes between compositions or stresses have to be within 50% of their size, with 80% going the right way.", "The polarisation, against the remanent one of AlScN, AlBN, AlYN, AlGdN, GaScN and ZnMgO films: 7% off on 15 values (mark 10%); the changes are 37% off; 6 of 6 go the right way. This met our marks.", "The steepest slope of a uniform reversal's energy against its polarisation, in stress-free cells, against alloy films' coercive fields: 4.0 times as large on 9 values (mark 50%). This missed our marks. In clamped AlScN it's 6 times. Films switch by nuclei and moving walls.", "That slope's relative changes, against those of coercive fields: the changes are 39% off; 12 of 14 go the right way. This met our marks.", "Barriers have no measured values. Other dopants weren't checked, nor the effects of vacancies.", "VASP's r²SCAN+rVV10 differs by 1% on 6 barriers (of 228 meV per formula unit on average).", "In undoped crystals, on 24 barriers (of 409 meV per formula unit on average), the differences from the RPA are 3% for r²SCAN+rVV10, 4% for r²SCAN, 8% for PBEsol, 4% for LDA and 2% for HSE06.", "The free path is searched twice, the second time harder, and the lower sound one is kept. ", "Our DFT code warns that the Berry phases' mesh is coarse, but 2×2×4 k-points changed 7 polarisations by 0.2% at most.", "Another quasi-random arrangement of the dopants changed 12 uniform barriers by 4% on average, and 19 meV per formula unit at most."], "starting_state": {"r²SCAN+rVV10": {"a_A": 3.284, "c_A": 4.945, "c_over_a": 1.506, "mean_u": 0.4034, "least_and_most_buckling_of_a_column_A": [0.28, 0.59], "volume_per_cation_site_A3": 23.1, "by_element": {"Al": {"coordination": 4.0, "bond_A": 1.903, "bader_charge_e": 2.5}, "Sc": {"coordination": 4.1, "bond_A": 2.072, "bader_charge_e": 1.9}, "Zn": {"coordination": 3.8, "bond_A": 2.029, "bader_charge_e": 1.09}, "N": {"coordination": 3.8, "bond_A": 1.947, "bader_charge_e": -2.25}, "O": {"coordination": 3.7, "bond_A": 2.015, "bader_charge_e": -1.46}}}, "gap_eV": {"r²SCAN+rVV10": 3.25, "HSE06": 4.15}}, "uniform_reversal": {"by the layered hexagonal structure": {"motion": "Each buckled layer flattens, and buckles the other way.", "barrier_meV_per_formula_unit": {"r²SCAN+rVV10": 89.7, "r²SCAN": 98.4, "PBEsol": 63.3, "LDA": 57.8, "HSE06": 89.6}, "polarisation_uC_per_cm2": {"r²SCAN+rVV10": 100.8, "r²SCAN": 102.0, "PBEsol": 98.3, "LDA": 97.9}, "steepest_slope_as_a_field_there_and_back_MV_per_cm": {"r²SCAN+rVV10": [12.3, 11.1], "r²SCAN": [13.2, 12.3], "PBEsol": [9.0, 8.0], "LDA": [8.6, 7.3]}, "reversed_state's_energy_meV_per_formula_unit": {"r²SCAN+rVV10": 16.5, "r²SCAN": 15.6, "PBEsol": 16.0, "LDA": 17.5}, "r²SCAN+rVV10": {"anions'_mean_travel_against_the_cations_A": 0.991, "effective_charge_of_an_anion_over_that_travel_e": -2.93, "images": {"charge_switched_uC_per_cm2": [0.0, 7.7, 18.2, 32.9, 54.2, 83.9, 123.5, 142.3, 160.4, 174.8, 185.9, 194.8, 201.6], "energy_meV_per_formula_unit": [0.0, 5.2, 21.5, 47.0, 73.0, 85.3, 89.4, 85.3, 71.0, 51.7, 34.2, 21.3, 16.5], "largest_force_left_eV_per_A": 0.04}}, "top": {"r²SCAN+rVV10": {"a_A": 3.414, "c_A": 4.392, "c_over_a": 1.286, "mean_u": 0.5241, "least_and_most_buckling_of_a_column_A": [-0.14, -0.07], "volume_per_cation_site_A3": 22.17, "by_element": {"Al": {"coordination": 4.3, "bond_A": 1.953, "bader_charge_e": 2.51}, "Sc": {"coordination": 4.7, "bond_A": 2.098, "bader_charge_e": 1.9}, "Zn": {"coordination": 4.3, "bond_A": 2.066, "bader_charge_e": 1.13}, "N": {"coordination": 4.3, "bond_A": 1.998, "bader_charge_e": -2.25}, "O": {"coordination": 4.1, "bond_A": 2.054, "bader_charge_e": -1.51}}}, "gap_eV": {"r²SCAN+rVV10": 2.03, "HSE06": 2.87}}}}, "lowest_free_path_found": {"search": "PET-MAD relaxed 10 paths, towards 1 reversed state. The one that was kept, by its r²SCAN+rVV10 top, began as the route by the layered hexagonal structure, taken as a moving front. It has 13 high summits in PET-MAD, of which r²SCAN+rVV10 refined 2.", "barrier_meV_per_formula_unit": {"r²SCAN+rVV10": 59.8, "r²SCAN": 60.1, "PBEsol": 52.1, "LDA": 50.4, "HSE06": 58.0}, "r²SCAN+rVV10": {"barrier_eV_per_cell": 2.87, "barrier_over_the_lowest_uniform_one": 0.67, "columns_at_the_top": {"under a fifth of the way": 15, "on their way": 4, "over four fifths of the way": 5}}, "top": {"r²SCAN+rVV10": {"a_A": 3.325, "c_A": 4.811, "c_over_a": 1.447, "mean_u": 0.4698, "least_and_most_buckling_of_a_column_A": [-0.5, 0.53], "volume_per_cation_site_A3": 23.04, "by_element": {"Al": {"coordination": 3.9, "bond_A": 1.903, "bader_charge_e": 2.5}, "Sc": {"coordination": 4.2, "bond_A": 2.085, "bader_charge_e": 1.91}, "Zn": {"coordination": 3.8, "bond_A": 2.028, "bader_charge_e": 1.1}, "N": {"coordination": 3.8, "bond_A": 1.951, "bader_charge_e": -2.25}, "O": {"coordination": 3.7, "bond_A": 2.014, "bader_charge_e": -1.46}}}, "gap_eV": {"r²SCAN+rVV10": 2.56, "HSE06": 3.43}}}, "changes": {"from": "AlN with Sc on 33.3% of the cation sites, stress-free", "the barrier to uniform reversal by the layered hexagonal structure, in meV per formula unit": {"r²SCAN+rVV10": 7.9, "r²SCAN": 7.2, "PBEsol": 10.6, "LDA": 11.8, "HSE06": 9.3, "methods_agree_on_the_sign": "yes"}, "the barrier on the lowest free path found, in meV per formula unit": {"r²SCAN+rVV10": -0.2, "r²SCAN": 2.0, "HSE06": 1.1, "methods_agree_on_the_sign": "too close to tell"}, "the polarisation that reverses by the layered hexagonal structure, in μC/cm²": {"r²SCAN+rVV10": -9.7, "r²SCAN": -9.3, "PBEsol": -10.1, "LDA": -10.7, "methods_agree_on_the_sign": "yes"}}, "r²SCAN+rVV10_structure_at_the_top_by_the_layered_hexagonal_structure": {"cell_A": [[10.243, 0.0, 0.0], [0.0, 11.827, 0.0], [0.0, 0.0, 8.783]], "fractional_positions": {"Al": "0.9981 0.0105 0.9672; 0.1618 0.2485 0.9630; 0.9983 0.1628 0.2247; 0.9944 0.0059 0.4705; 0.1598 0.2470 0.4752; 0.9955 0.1639 0.7139; 0.1597 0.9265 0.2213; 0.9898 0.4986 0.4811; 0.9909 0.6723 0.6981; 0.1579 0.9216 0.7158; 0.3297 0.1674 0.2196; 0.4996 0.4111 0.2202; 0.5056 0.2477 0.4658; 0.3357 0.4963 0.9738; 0.5051 0.7473 0.9632; 0.5043 0.9182 0.2228; 0.5087 0.7531 0.4749; 0.5072 0.9162 0.7160; 0.8371 0.2457 0.9592; 0.6736 0.1623 0.2321; 0.6705 0.9983 0.4667; 0.8343 0.2469 0.4802; 0.6721 0.1602 0.7101; 0.8374 0.9238 0.2251; 0.6704 0.4987 0.4895; 0.8286 0.7558 0.4619; 0.6743 0.6730 0.7132; 0.8361 0.9200 0.7121", "Sc": "0.1631 0.4088 0.2239; 0.9985 0.4943 0.9482; 0.1603 0.7558 0.9732; 0.1589 0.7556 0.4662; 0.3318 0.9964 0.9727; 0.5080 0.2485 0.9823; 0.3361 0.0007 0.4692; 0.3330 0.1683 0.7218; 0.5124 0.4145 0.7293; 0.3388 0.6696 0.2206; 0.3346 0.4924 0.4727; 0.3362 0.6730 0.7217; 0.6716 0.9998 0.9736; 0.8256 0.4061 0.2245; 0.8331 0.7559 0.9751; 0.6644 0.6650 0.2243", "Zn": "0.1519 0.4107 0.7110; 0.9969 0.6775 0.2387; 0.8321 0.4118 0.7144; 0.6737 0.5012 0.9509", "N": "0.9981 0.0037 0.2353; 0.1628 0.2355 0.2364; 0.9979 0.1660 0.4824; 0.1510 0.4118 0.4748; 0.9966 0.0027 0.7279; 0.1527 0.2435 0.7286; 0.9995 0.1703 0.9817; 0.1768 0.4115 0.9834; 0.1670 0.7645 0.2276; 0.9828 0.6631 0.4798; 0.1528 0.9280 0.4813; 0.9968 0.5140 0.7181; 0.1504 0.7577 0.7292; 0.1510 0.9273 0.9825; 0.3350 0.0009 0.2300; 0.5035 0.2469 0.2370; 0.3343 0.1793 0.4769; 0.5118 0.4081 0.4826; 0.3340 0.9869 0.7284; 0.5170 0.2403 0.7324; 0.3234 0.1721 0.9868; 0.4981 0.4232 0.9893; 0.3428 0.4922 0.2343; 0.5033 0.7618 0.2389; 0.3432 0.6712 0.4838; 0.5141 0.9133 0.4817; 0.5150 0.7563 0.7266; 0.3416 0.6615 0.9766; 0.5020 0.9036 0.9839; 0.6680 0.9993 0.2379; 0.8364 0.2358 0.2436; 0.6671 0.1624 0.4755; 0.8313 0.4134 0.4744; 0.6704 0.9985 0.7241; 0.8322 0.2370 0.7219; 0.6833 0.1691 0.9922; 0.8331 0.4033 0.9879; 0.8304 0.7642 0.2345; 0.6697 0.6678 0.4804; 0.8348 0.9199 0.4793; 0.6718 0.5150 0.7127; 0.8346 0.7572 0.7246; 0.6614 0.6684 0.9793; 0.8478 0.9263 0.9843", "O": "0.9937 0.5027 0.2427; 0.9974 0.6626 0.9786; 0.3357 0.4987 0.7403; 0.6504 0.4900 0.2569"}}, "run_times": ["one route's r²SCAN+rVV10 relaxations and elastic bands in our DFT code, with starts and steps from PET-MAD (96 atoms): 740 s on 8 vCPUs (AMD EPYC 9755).", "a search for paths with PET-MAD, and its r²SCAN+rVV10 saddles in our DFT code, 2 runs (96 atoms): 2,918 to 7,202 s each on 16 vCPUs (AMD EPYC 9755, Intel Xeon Platinum 8488C).", "r²SCAN+rVV10 single points in our DFT code, with a search for lower electronic states and Bader charges (96 atoms): 849 s on 8 vCPUs (AMD EPYC 9755).", "the phases, bands and saddle relaxed again in r²SCAN, in our DFT code, with steps from PET-MAD (96 atoms): 736 s on 8 vCPUs (AMD EPYC 9755).", "r²SCAN single points in our DFT code, with a search for lower electronic states (96 atoms): 378 s on 8 vCPUs (AMD EPYC 9755).", "the phases, bands and saddle relaxed again in PBEsol, in our DFT code, with steps from PET-MAD (96 atoms): 447 s on 8 vCPUs (AMD EPYC 9755).", "PBEsol single points in our DFT code, with a search for lower electronic states (96 atoms): 79 s on 8 vCPUs (AMD EPYC 9755).", "the phases, bands and saddle relaxed again in LDA, in our DFT code, with steps from PET-MAD (96 atoms): 432 s on 8 vCPUs (AMD EPYC 9755).", "LDA single points in our DFT code, with a search for lower electronic states (96 atoms): 95 s on 8 vCPUs (AMD EPYC 9755).", "HSE06 single points in our DFT code, with a search for lower electronic states (96 atoms): 39 s on one H100.", "r²SCAN+rVV10 single points in our DFT code, with a search for lower electronic states and Berry phases (96 atoms): 526 s on 8 vCPUs (AMD EPYC 9755).", "r²SCAN single points in our DFT code, with a search for lower electronic states and Berry phases (96 atoms): 485 s on 8 vCPUs (AMD EPYC 9755).", "PBEsol single points in our DFT code, with a search for lower electronic states and Berry phases (96 atoms): 131 s on 8 vCPUs (AMD EPYC 9755).", "LDA single points in our DFT code, with a search for lower electronic states and Berry phases (96 atoms): 139 s on 8 vCPUs (AMD EPYC 9755)."]}